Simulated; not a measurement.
{"molecule": "CF3CH2CF3", "what": "The cross section and rate for the ionisation of 1,1,1,3,3,3-hexafluoropropane by electrons, with its polarisability, in the gas", "formula": "C3H2F6", "smiles": "FC(F)(F)CC(F)(F)F", "about": "Each species is calculated as one molecule in vacuum, in its lowest form found. Molecules are chosen to fill series, and some have never been made.", "series": ["The ions of fluoropropanes, in the gas"], "method": {"structure": "The lowest form found of the neutral, a singlet, from starts that the learned potential OrbMol-v2 proposed. It was relaxed in ωB97X-D3(BJ), in PySCF.", "cross_section": "The binary-encounter-Bethe (BEB) model of Kim and Rudd (Phys. Rev. A 50, 3954), a formula with no fitted constant, on the binding and kinetic energies of Hartree–Fock orbitals from PySCF 2.15.1. Those are in def2-TZVP. The level with the largest share (99%) of the orbital that ωB97X-D3(BJ)'s ion lacks is moved to ωB97M-V's vertical ionisation energy, as is any that lies above that, and the others keep Hartree–Fock's energies, which are often too deep. The rates depend strongly on those levels, so they're rougher than the peak. It's the total over all the ions that a collision gives, but leaves out excitation followed by autoionisation. Orbitals of like energies are listed together.", "on_G₀W₀'s_levels": "The same sum, on ωB97X-D3(BJ)'s orbitals in that basis, with their binding energies from PySCF's G₀W₀ (density-fitted, by analytic continuation), and with no level moved. Each estimates a band of the photoelectron spectrum, without spin–orbit coupling, though beyond about 20 eV a real band often breaks up into satellites. Levels that DFT puts deeper than 40 eV only keep DFT's energies, and are marked so. A level's make-up is Löwdin's, in the free atoms' orbitals.", "dipole_and_polarisability": "ωB97M-V without its VV10 term, in PySCF, with all electrons in x2c-TZVPPall and diffuse functions. The polarisability is the electronic part alone, from the dipole in small static fields."}, "checks_against_measurements": ["On 13 measured peak cross sections of main-group molecules (etchants, CO2 and halides of Si, Ga, Ge and Sn), BEB on Hartree–Fock's levels is off by a mean of 1.54 Å² (20.6%), and it misses the limits that were set beforehand (20% in values, 50% in their differences, and 85% of those with the right sign). Its mean signed error is -9.8%, and its largest is 3.71 Å². Its differences between related molecules are 38% off, and 10 of the 11 that are clearly not zero have the right sign. On those 13, BEB on G₀W₀'s levels is off by 22.7%, and misses the limits too. On 7 more (alcohols, oxides of nitrogen and C2H2), which are too few to judge, the two are off by 12.5% and 20.6%, or 16.1% and 19.5% with a rough value for SiMe4.", "The rates, and the cross sections away from the peak, aren't checked.", "On 240 measured photoelectron bands up to 20 eV, of 50 small closed-shell molecules with no metal (matched in order), G₀W₀ is off by a mean of 0.24 eV (1.6%) and at most 1.0 eV, which passes the limit of 3% that was set beforehand. On 58 measured first bands of closed shells, many with heavy atoms, G₀W₀ is off by a mean of 0.15 eV (1.3%) and at most 0.5 eV, which passes the limit of 3% that was set beforehand. Radicals' aren't checked.", "On 16 measured polarisabilities (of hydrides, halides, three metallocenes and OsO4), ωB97M-V is off by a mean of 0.31 Å³ (3.6%), which passes the limit of 6% that was set beforehand, as do its trends. Its mean signed error is -2.2%, and its largest is 0.93 Å³. Its differences between related molecules are 11% off, and 23 of the 23 that are clearly not zero have the right sign."], "doubts": ["Some of these results are doubtful; see the notes after them."], "vertical_ionisation_energy_eV": {"ωB97M-V": 13.8, "PBE0-D3(BJ)": 13.44, "r²SCAN-D4": 12.89, "B2GP-PLYP-D3(BJ)": 13.9, "CCSD(T)": 14.19}, "Hartree–Fock_orbitals_[binding_eV,kinetic_eV,electrons]": [[15.9, 72.9, 2, "moved to the ionisation energy"], [16.3, 58.0, 2], [16.9, 42.0, 2], [18.2, 93.8, 8], [18.7, 87.7, 4], [19.6, 85.5, 6], [20.1, 79.9, 2], [21.0, 65.9, 2], [22.6, 75.0, 4], [23.1, 69.7, 6], [25.5, 72.7, 2], [27.0, 77.6, 2], [30.9, 48.8, 2], [44.9, 105.1, 8], [47.5, 91.0, 4], [311.7, 436.2, 6], [717.1, 1013.3, 12]], "BEB_cross_section_Å²": {"15 eV": 0.0429, "20 eV": 0.606, "30 eV": 3.46, "50 eV": 7.27, "70 eV": 9.06, "100 eV": 10.0, "200 eV": 9.46, "500 eV": 6.38, "1000 eV": 4.09}, "its_peak": {"eV": 122, "Å²": 10.1}, "BEB_rate_coefficient_for_Maxwellian_electrons_m³_per_s": {"kT = 2 eV": {"value": 1.2e-17, "with_the_methods'_highest_and_lowest_ionisation_energies": [1.1e-17, 1.7e-17]}, "kT = 3 eV": {"value": 2.4e-16, "with_the_methods'_highest_and_lowest_ionisation_energies": [2.3e-16, 2.8e-16]}, "kT = 5 eV": {"value": 3.4e-15, "with_the_methods'_highest_and_lowest_ionisation_energies": [3.3e-15, 3.6e-15]}, "kT = 10 eV": {"value": 3.3e-14, "with_the_methods'_highest_and_lowest_ionisation_energies": [3.3e-14, 3.4e-14]}}, "on_G₀W₀'s_levels": {"G₀W₀_levels_[binding_eV,kinetic_eV,electrons,make-up]": [[14.3, 78.7, 2, "64% F 2p, 30% C 2p"], [14.9, 68.1, 2, "55% F 2p, 31% C 2p"], [15.6, 82.2, 4, "80% F 2p"], [15.6, 97.4, 2, "100% F 2p"], [16.0, 94.5, 4, "99% F 2p"], [16.4, 89.9, 2, "97% F 2p"], [16.9, 70.2, 2, "67% F 2p, 20% C 2p"], [17.3, 85.7, 6, "99% F 2p"], [17.7, 72.3, 2, "82% F 2p"], [18.8, 59.7, 2, "52% F 2p, 25% C 2p"], [20.2, 72.0, 2, "68% F 2p, 25% C 2p"], [20.9, 66.4, 2, "58% F 2p, 33% C 2p"], [20.9, 73.6, 6, "69% F 2p"], [23.0, 76.2, 2, "58% F 2p"], [24.2, 80.5, 2, "48% F 2p, 21% F 2s"], [27.2, 49.3, 2, "46% C 2s, 25% C 2p"], [38.8, 105.4, 8, "82% F 2s"], [41.4, 89.2, 4, "68% F 2s, 21% C 2s"], [281.4, 435.4, 2, "99% C 1s", "DFT's"], [287.0, 435.9, 4, "100% C 1s", "DFT's"], [675.1, 1012.8, 12, "100% F 1s", "DFT's"]], "BEB_cross_section_Å²": {"15 eV": 0.0243, "20 eV": 1.23, "30 eV": 4.81, "50 eV": 9.07, "70 eV": 11.0, "100 eV": 11.9, "200 eV": 11.0, "500 eV": 7.32, "1000 eV": 4.67}, "its_peak": {"eV": 115, "Å²": 12.0}, "BEB_rate_coefficient_for_Maxwellian_electrons_m³_per_s": {"kT = 2 eV": 2.2e-17, "kT = 3 eV": 4.1e-16, "kT = 5 eV": 5.2e-15, "kT = 10 eV": 4.5e-14}, "agreement": "Its first level, at 14.31 eV, is 4% above ωB97M-V's vertical ionisation energy. Its peak is 18% above that on Hartree–Fock's levels, and its rate at kT = 3 eV is 71% above theirs."}, "in_ωB97M-V": {"dipole_moment_D": 1.95, "mean_polarisability_Å³": 6.52}, "atoms_in_ωB97X-D3(BJ)_Å": "F 0.000 0.000 0.000; C 1.134 -0.553 0.471; F 1.508 0.152 1.547; F 0.836 -1.794 0.877; C 2.183 -0.538 -0.626; C 3.530 -1.136 -0.260; F 4.345 -1.066 -1.329; F 3.440 -2.426 0.092; F 4.126 -0.479 0.744; H 1.788 -1.092 -1.478; H 2.345 0.499 -0.924", "notes_on_the_results": {"doubts": ["ωB97M-V is 0.38 eV from CCSD(T) for the vertical ionisation energy, so the main value is unsure."]}, "run_times": ["ωB97X-D3(BJ) relaxations of a neutral species, with its vibrations, and its single points in four functionals and with spin–orbit coupling, and its ions at that structure, its Hartree–Fock orbitals and its dipole in small fields, in PySCF (11 atoms): 634 s on 8 vCPUs (AMD EPYC).", "ωB97X-D3(BJ) single points of a neutral and its cation, with the neutral's Hartree–Fock orbitals and G0W0 levels, in PySCF (11 atoms): 55 s on 8 vCPUs (Intel Xeon)."]}